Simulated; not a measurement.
{"formula": "TlNdMo2O8", "space_group": "P4/nnc", "property": "band gap under pressure", "method": {"name": "r²SCAN, from cells of slightly less and more volume with the shape and atoms relaxed, at 0 K", "program": "our DFT code", "known_error": "In our tests of r²SCAN on nine mostly stiff crystals without moments, the gap's dE/d ln V was on average 1.0 eV from the measured one and its dE/dP 7 meV per GPa, though a soft crystal's error per GPa can be many times that; none of those tests used our PAW files with 4f in the core."}, "notes": ["With 4f held in the core, the band edges are those of the other electrons, and the real crystal may have a 4f level between them.", "The slopes leave out spin–orbit coupling, which can change them.", "The remaining notes are on the crystal's structure and ground state.", "Nd is calculated as trivalent, with its 4f electrons held in the core, so their moment and levels are left out. Its PAW file is pslibrary's, regenerated with an added f projector that was set by agreement with VASP.", "The gap in r²SCAN is usually too narrow, but the 4f levels that are left out, above all Pr's and Tb's, can really lie inside a wide gap, and make the real one narrower still.", "The ground state's values with spin–orbit coupling are our DFT code's without it, plus the changes that VASP finds in r²SCAN, since our DFT code can't add it with our PAW files that hold 4f electrons in the core."], "caution": "Some of these results are doubtful; see the notes after them.", "structure": {"origin_choice": 2, "cell": {"a": 6.291, "c": 9.58}, "sites": [["Tl", "2a", 0.25, 0.25, 0.25], ["Nd", "2b", 0.25, 0.25, 0.75], ["Mo", "4d", 0.25, 0.75, 0], ["O", "16k", 0.0569, 0.6341, 0.1107]], "relaxed_in": "r²SCAN", "starting_structure": "a calculated one from the Materials Project"}, "values": {"gap_slope_with_pressure_meV_per_GPa": null, "gap_slope_with_log_volume_eV": null, "least_direct_gap_slope_with_log_volume_eV": 6.4, "hydrostatic_bulk_modulus_GPa": 51.6}, "ground_state": {"method": "r²SCAN", "program": "our DFT code", "energy_above_hull_meV_per_atom": 0, "band_gap_eV": 3.8, "band_gap_with_spin_orbit_eV": 3.75, "magnetic_order_without_4f_moments": "none"}, "notes_on_the_results": {"notes": ["With 2% less and more volume (steps of 0.02 in ln V), and the shape and atoms relaxed, the pressure changes by +1.08 and −0.98 GPa, which is a bulk modulus of 51.6 GPa. Each 1% of volume changes a by 0.43% and c by 0.14%.", "The r²SCAN gap changes by −138 meV when squeezed and by +113 meV when stretched. Those make no single slope. The squeezed side alone gives a dE/d ln V of 6.92 eV and the stretched side 5.66, and neither counts as a result.", "The least direct gap changes by −139 meV when squeezed and by +117 meV when stretched, so its dE/d ln V is 6.40 eV and its dE/dP is −123.9 meV per GPa."]}, "run_times": {"this_property": ["Our DFT code, r²SCAN relaxation in a fixed cell, 5 runs (24 atoms, 100 k-points): from 10 s (1 step) to 22 s (4 steps) on 16 vCPUs (AMD EPYC), summing to 81 s.", "Our DFT code, r²SCAN single point with band energies, 3 runs (24 atoms, 36 k-points, bands at 48 k-points): 8 to 15 s each on 16 vCPUs (AMD EPYC), summing to 33 s.", "Together these used 30 vCPU-minutes."]}}